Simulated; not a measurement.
{"series": "H at one Ga vacancy (at Ga147, a vacancy of Ga) in a stack of SiO₂ on the polar faces of GaN, by the number of passivating atoms", "what_changes": "the number of passivating atoms", "about": "These values are gathered from the members' own records, and the series may have further members that aren't given here. A pair of members is compared in the methods that have both. The methods disagree on it if two put it in opposite orders, each by more than any stated margin, and it's otherwise too close to tell if one is within that margin. Signs are counted likewise. A percentage is null where the mean size is within the margin. Agreement between methods doesn't show that they're right.", "quantities": [{"quantity": "the binding energy against the free atoms or radicals, in eV, with the Fermi level at mid-gap in GaN", "methods_and_checks": ["Plane-wave PAW DFT, with waves that fade out about a cutoff of 510 eV and end at 561, the one k-point (¼, ¼, ¼) and 0.01 eV of Gaussian smearing. The meta-GGA r²SCAN and the screened hybrid HSE06 each relaxed all the atoms, at a fixed lattice. The learned potential PET-MAD proposed the forms. Each defect is in its lowest held charge, and a group such as OH is whole unless a note says otherwise. A layer's band edges are calculated apart, in the same functional on a k-mesh, and lined up by the potential at its inner atoms. They are the bulk material's, and lack a thin layer's confinement, though a monolayer's are those of the lone sheet. A crystal's have r²SCAN's shift from spin–orbit coupling, which nothing else has, and a glass's lie in the tails of its bands. Against 10 measured activation energies of H₂'s reaction with dangling bonds and of the H's loss, with zero-point terms, HSE06 was 0.35 eV off on average (16% of their size). That missed our marks, but beat predicting no change between like cases. The others' mean misses were: HISS 0.36 eV (17%), r²SCAN 0.39 eV (18%). At the Si and Ge of a channel, its barriers counted from H₂ in the gas were on average 0.33 eV too low (21%), and its energies to free an H atom 0.48 eV too high (18%). Some of the measured barriers count from H₂ dissolved in the oxide, which could move that first error by 0.1 eV (6%) either way. Those are all in Si, SiGe, SiC or SiO₂, and no other material's, passivant's or step's energy was checked. r²SCAN's anharmonic X–H stretches were on average 2.6% from 12 measured ones, some of them on free surfaces. That failed our check, as it did no better between like cases than predicting no change. Against 10 measured levels of dangling bonds at Si and SiC under SiO₂, HSE06 was 0.58 eV off on average (28% of the gap). That failed our check, as it did no better between like cases than predicting no change. On Si its +1/0 levels were on average 0.31 eV too low (28%), and its 0/−1 levels 0.13 eV too high (12%). On SiC those of a C adatom over a second-layer C, which may not be the measured centre, were 2.01 eV too high (62%). On the hollow site, which was tried afterwards, its +1/0 level was 0.43 eV too low (13%), and its 0/−1 level 0.92 eV too high (28%). Against 46 measured levels of main-group defects in bulk crystals, placed in the middle of such stacks' channels, HSE06 gave a value for 43, and was 0.13 eV off on average (7% of the gap). That missed our marks, but beat predicting no change between like cases. Against 24 measured levels of transition metals placed likewise, HSE06 was 0.18 eV off on average (13% of the gap). That passed our check. Against 9 measured levels in insulators, which are less surely assigned, HSE06 gave a value for 7, and was 0.54 eV off on average (8% of the insulator's calculated gap), mostly too low. That missed our marks, but beat predicting no change between like cases. Against 36 measured valence offsets at insulators, HSE06 was 0.73 eV off on average (36% of their size), mostly too low. That missed our marks, but beat predicting no change between like cases. HSE06's isotropic hyperfine couplings were a median of 22% from 9 measured ones. That missed our marks, but beat predicting no change between like cases. For SiO₂ on the polar faces of GaN, the HSE06 barrier for holes from GaN into amorphous SiO₂, at its (0001) face, is 1.16 eV (53%) under the median of 4 laboratories' measurements, which span 1.4 eV. For SiO₂ on the polar faces of GaN, the HSE06 barrier for holes from GaN into amorphous SiO₂, at its (000-1) face, is 1.60 eV (60%) under the median of 2 laboratories' measurements, which span 1.1 eV. For SiO₂ on the polar faces of GaN, the HSE06 barrier for electrons from GaN into amorphous SiO₂, at its (0001) face, is 0.31 eV (11%) over one laboratory's measurement. For SiO₂ on the polar faces of GaN, the HSE06 barrier for electrons from GaN into amorphous SiO₂, at its (000-1) face, is 1.10 eV (52%) over one laboratory's measurement."], "members": [{"member": "H", "note": "At mid-gap HSE06 has the charge +1 when bare, and +2 with the passivant. In HSE06's charge +4 the passivant has left the defect's own atoms, and bonds to O229. In HSE06's charge +3 the passivant has left the defect's own atoms, and bonds to O229. In HSE06's charge +2 the passivant has left the defect's own atoms, and bonds to O229. Bare: In r²SCAN charge −1 lies 0.50 eV lower, by its relaxation alone, once the defect has moved to a site nearby, which isn't counted here. Bare: In r²SCAN charge −3 lies 1.26 eV lower, by its relaxation alone, once the defect has moved to a site nearby, which isn't counted here. Bare: In HSE06 these atoms have left their sites in the clean stack, by up to 3.6 Å: in charge +4, +3, +2, +1 and 0, N133, N134 and O241; in charge −1, −2 and −3, O241. The energies and levels of such a charge include that rearrangement. Bare: In charge 0 the atoms ended in different forms in HSE06 and r²SCAN, so part of their difference is one of structure. With the passivant: In HSE06 these atoms have left their sites in the clean stack, by up to 3.3 Å: in charge +4, +3 and +2, N133, N134 and O241; in charge +1, N134 and O241; in charge −1 and −2, O241. The energies and levels of such a charge include that rearrangement.", "HSE06": 3.0, "HISS": 2.99, "r²SCAN": 2.9}, {"member": "2 H", "note": "At mid-gap HSE06 has the charge +1 when bare, and −1 with the passivant. Bare: In r²SCAN charge −1 lies 0.50 eV lower, by its relaxation alone, once the defect has moved to a site nearby, which isn't counted here. Bare: In r²SCAN charge −3 lies 1.26 eV lower, by its relaxation alone, once the defect has moved to a site nearby, which isn't counted here. Bare: In HSE06 these atoms have left their sites in the clean stack, by up to 3.6 Å: in charge +4, +3, +2, +1 and 0, N133, N134 and O241; in charge −1, −2 and −3, O241. The energies and levels of such a charge include that rearrangement. Bare: In charge 0 the atoms ended in different forms in HSE06 and r²SCAN, so part of their difference is one of structure. With the passivant: In HSE06 these atoms have left their sites in the clean stack, by up to 3.4 Å: in charge +5, +4, +3 and +2, N133, N134 and O241. The energies and levels of such a charge include that rearrangement. With the passivant: In charge +1 and 0 the atoms ended in different forms in HSE06 and r²SCAN, so part of their difference is one of structure.", "HSE06": 6.65, "HISS": 6.96, "r²SCAN": 7.18}, {"member": "3 H", "note": "At mid-gap HSE06 has the charge +1 when bare, and 0 with the passivant. In HSE06's charge +4 the passivant has left the defect's own atoms, and bonds to O153, O229 and O247. Bare: In r²SCAN charge −1 lies 0.50 eV lower, by its relaxation alone, once the defect has moved to a site nearby, which isn't counted here. Bare: In r²SCAN charge −3 lies 1.26 eV lower, by its relaxation alone, once the defect has moved to a site nearby, which isn't counted here. Bare: In HSE06 these atoms have left their sites in the clean stack, by up to 3.6 Å: in charge +4, +3, +2, +1 and 0, N133, N134 and O241; in charge −1, −2 and −3, O241. The energies and levels of such a charge include that rearrangement. Bare: In charge 0 the atoms ended in different forms in HSE06 and r²SCAN, so part of their difference is one of structure. With the passivant: In HSE06 these atoms have left their sites in the clean stack, by up to 3.4 Å: in charge +6, +5 and +4, N133, N134 and O241. The energies and levels of such a charge include that rearrangement. With the passivant: In charge 0 the atoms ended in different forms in HSE06 and r²SCAN, so part of their difference is one of structure.", "HSE06": 11.36, "HISS": 11.76, "r²SCAN": 11.75}], "agreement": {"margin": 0.05, "all methods": {"on_each_member's_sign": {"agree": 3, "disagree": 0}, "on_each_pair's_order": {"agree": 3, "disagree": 0}}, "HISS against HSE06": {"on_each_member's_sign": {"agree": 3, "disagree": 0}, "on_each_pair's_order": {"agree": 3, "disagree": 0}, "mean_difference": 0.233, "mean_absolute_difference_as_percent_of_the_mean_size": 3.4, "mean_absolute_difference_in_changes_between_members_as_percent_of_their_mean_size": 4.9}, "r²SCAN against HSE06": {"on_each_member's_sign": {"agree": 3, "disagree": 0}, "on_each_pair's_order": {"agree": 3, "disagree": 0}, "mean_difference": 0.273, "mean_absolute_difference_as_percent_of_the_mean_size": 4.9, "mean_absolute_difference_in_changes_between_members_as_percent_of_their_mean_size": 7.5}}}, {"quantity": "the energy that passivation takes up, in eV, with atoms exchanged with their elements and the Fermi level at mid-gap in GaN", "methods_and_checks": ["Plane-wave PAW DFT, with waves that fade out about a cutoff of 510 eV and end at 561, the one k-point (¼, ¼, ¼) and 0.01 eV of Gaussian smearing. The meta-GGA r²SCAN and the screened hybrid HSE06 each relaxed all the atoms, at a fixed lattice. The learned potential PET-MAD proposed the forms. Each defect is in its lowest held charge, and a group such as OH is whole unless a note says otherwise. A layer's band edges are calculated apart, in the same functional on a k-mesh, and lined up by the potential at its inner atoms. They are the bulk material's, and lack a thin layer's confinement, though a monolayer's are those of the lone sheet. A crystal's have r²SCAN's shift from spin–orbit coupling, which nothing else has, and a glass's lie in the tails of its bands. Against 10 measured activation energies of H₂'s reaction with dangling bonds and of the H's loss, with zero-point terms, HSE06 was 0.35 eV off on average (16% of their size). That missed our marks, but beat predicting no change between like cases. The others' mean misses were: HISS 0.36 eV (17%), r²SCAN 0.39 eV (18%). At the Si and Ge of a channel, its barriers counted from H₂ in the gas were on average 0.33 eV too low (21%), and its energies to free an H atom 0.48 eV too high (18%). Some of the measured barriers count from H₂ dissolved in the oxide, which could move that first error by 0.1 eV (6%) either way. Those are all in Si, SiGe, SiC or SiO₂, and no other material's, passivant's or step's energy was checked. r²SCAN's anharmonic X–H stretches were on average 2.6% from 12 measured ones, some of them on free surfaces. That failed our check, as it did no better between like cases than predicting no change. Against 10 measured levels of dangling bonds at Si and SiC under SiO₂, HSE06 was 0.58 eV off on average (28% of the gap). That failed our check, as it did no better between like cases than predicting no change. On Si its +1/0 levels were on average 0.31 eV too low (28%), and its 0/−1 levels 0.13 eV too high (12%). On SiC those of a C adatom over a second-layer C, which may not be the measured centre, were 2.01 eV too high (62%). On the hollow site, which was tried afterwards, its +1/0 level was 0.43 eV too low (13%), and its 0/−1 level 0.92 eV too high (28%). Against 46 measured levels of main-group defects in bulk crystals, placed in the middle of such stacks' channels, HSE06 gave a value for 43, and was 0.13 eV off on average (7% of the gap). That missed our marks, but beat predicting no change between like cases. Against 24 measured levels of transition metals placed likewise, HSE06 was 0.18 eV off on average (13% of the gap). That passed our check. Against 9 measured levels in insulators, which are less surely assigned, HSE06 gave a value for 7, and was 0.54 eV off on average (8% of the insulator's calculated gap), mostly too low. That missed our marks, but beat predicting no change between like cases. Against 36 measured valence offsets at insulators, HSE06 was 0.73 eV off on average (36% of their size), mostly too low. That missed our marks, but beat predicting no change between like cases. HSE06's isotropic hyperfine couplings were a median of 22% from 9 measured ones. That missed our marks, but beat predicting no change between like cases. For SiO₂ on the polar faces of GaN, the HSE06 barrier for holes from GaN into amorphous SiO₂, at its (0001) face, is 1.16 eV (53%) under the median of 4 laboratories' measurements, which span 1.4 eV. For SiO₂ on the polar faces of GaN, the HSE06 barrier for holes from GaN into amorphous SiO₂, at its (000-1) face, is 1.60 eV (60%) under the median of 2 laboratories' measurements, which span 1.1 eV. For SiO₂ on the polar faces of GaN, the HSE06 barrier for electrons from GaN into amorphous SiO₂, at its (0001) face, is 0.31 eV (11%) over one laboratory's measurement. For SiO₂ on the polar faces of GaN, the HSE06 barrier for electrons from GaN into amorphous SiO₂, at its (000-1) face, is 1.10 eV (52%) over one laboratory's measurement."], "members": [{"member": "H", "note": "At mid-gap HSE06 has the charge +1 when bare, and +2 with the passivant. In HSE06's charge +4 the passivant has left the defect's own atoms, and bonds to O229. In HSE06's charge +3 the passivant has left the defect's own atoms, and bonds to O229. In HSE06's charge +2 the passivant has left the defect's own atoms, and bonds to O229. Bare: In r²SCAN charge −1 lies 0.50 eV lower, by its relaxation alone, once the defect has moved to a site nearby, which isn't counted here. Bare: In r²SCAN charge −3 lies 1.26 eV lower, by its relaxation alone, once the defect has moved to a site nearby, which isn't counted here. Bare: In HSE06 these atoms have left their sites in the clean stack, by up to 3.6 Å: in charge +4, +3, +2, +1 and 0, N133, N134 and O241; in charge −1, −2 and −3, O241. The energies and levels of such a charge include that rearrangement. Bare: In charge 0 the atoms ended in different forms in HSE06 and r²SCAN, so part of their difference is one of structure. With the passivant: In HSE06 these atoms have left their sites in the clean stack, by up to 3.3 Å: in charge +4, +3 and +2, N133, N134 and O241; in charge +1, N134 and O241; in charge −1 and −2, O241. The energies and levels of such a charge include that rearrangement.", "HSE06": -0.73, "HISS": -0.73, "r²SCAN": -0.57}, {"member": "2 H", "note": "At mid-gap HSE06 has the charge +1 when bare, and −1 with the passivant. Bare: In r²SCAN charge −1 lies 0.50 eV lower, by its relaxation alone, once the defect has moved to a site nearby, which isn't counted here. Bare: In r²SCAN charge −3 lies 1.26 eV lower, by its relaxation alone, once the defect has moved to a site nearby, which isn't counted here. Bare: In HSE06 these atoms have left their sites in the clean stack, by up to 3.6 Å: in charge +4, +3, +2, +1 and 0, N133, N134 and O241; in charge −1, −2 and −3, O241. The energies and levels of such a charge include that rearrangement. Bare: In charge 0 the atoms ended in different forms in HSE06 and r²SCAN, so part of their difference is one of structure. With the passivant: In HSE06 these atoms have left their sites in the clean stack, by up to 3.4 Å: in charge +5, +4, +3 and +2, N133, N134 and O241. The energies and levels of such a charge include that rearrangement. With the passivant: In charge +1 and 0 the atoms ended in different forms in HSE06 and r²SCAN, so part of their difference is one of structure.", "HSE06": -2.12, "HISS": -2.44, "r²SCAN": -2.51}, {"member": "3 H", "note": "At mid-gap HSE06 has the charge +1 when bare, and 0 with the passivant. In HSE06's charge +4 the passivant has left the defect's own atoms, and bonds to O153, O229 and O247. Bare: In r²SCAN charge −1 lies 0.50 eV lower, by its relaxation alone, once the defect has moved to a site nearby, which isn't counted here. Bare: In r²SCAN charge −3 lies 1.26 eV lower, by its relaxation alone, once the defect has moved to a site nearby, which isn't counted here. Bare: In HSE06 these atoms have left their sites in the clean stack, by up to 3.6 Å: in charge +4, +3, +2, +1 and 0, N133, N134 and O241; in charge −1, −2 and −3, O241. The energies and levels of such a charge include that rearrangement. Bare: In charge 0 the atoms ended in different forms in HSE06 and r²SCAN, so part of their difference is one of structure. With the passivant: In HSE06 these atoms have left their sites in the clean stack, by up to 3.4 Å: in charge +6, +5 and +4, N133, N134 and O241. The energies and levels of such a charge include that rearrangement. With the passivant: In charge 0 the atoms ended in different forms in HSE06 and r²SCAN, so part of their difference is one of structure.", "HSE06": -4.57, "HISS": -4.97, "r²SCAN": -4.75}], "agreement": {"margin": 0.05, "all methods": {"on_each_member's_sign": {"agree": 3, "disagree": 0}, "on_each_pair's_order": {"agree": 3, "disagree": 0}}, "HISS against HSE06": {"on_each_member's_sign": {"agree": 3, "disagree": 0}, "on_each_pair's_order": {"agree": 3, "disagree": 0}, "mean_difference": -0.24, "mean_absolute_difference_as_percent_of_the_mean_size": 9.7, "mean_absolute_difference_in_changes_between_members_as_percent_of_their_mean_size": 10.4}, "r²SCAN against HSE06": {"on_each_member's_sign": {"agree": 3, "disagree": 0}, "on_each_pair's_order": {"agree": 3, "disagree": 0}, "mean_difference": -0.137, "mean_absolute_difference_as_percent_of_the_mean_size": 9.8, "mean_absolute_difference_in_changes_between_members_as_percent_of_their_mean_size": 14.3}}}, {"quantity": "the level +4/+3 with the passivant, in eV over the valence edge of GaN", "methods_and_checks": ["Plane-wave PAW DFT, with waves that fade out about a cutoff of 510 eV and end at 561, the one k-point (¼, ¼, ¼) and 0.01 eV of Gaussian smearing. The meta-GGA r²SCAN and the screened hybrid HSE06 each relaxed all the atoms, at a fixed lattice. The learned potential PET-MAD proposed the forms. Each defect is in its lowest held charge, and a group such as OH is whole unless a note says otherwise. A layer's band edges are calculated apart, in the same functional on a k-mesh, and lined up by the potential at its inner atoms. They are the bulk material's, and lack a thin layer's confinement, though a monolayer's are those of the lone sheet. A crystal's have r²SCAN's shift from spin–orbit coupling, which nothing else has, and a glass's lie in the tails of its bands. Against 10 measured activation energies of H₂'s reaction with dangling bonds and of the H's loss, with zero-point terms, HSE06 was 0.35 eV off on average (16% of their size). That missed our marks, but beat predicting no change between like cases. The others' mean misses were: HISS 0.36 eV (17%), r²SCAN 0.39 eV (18%). At the Si and Ge of a channel, its barriers counted from H₂ in the gas were on average 0.33 eV too low (21%), and its energies to free an H atom 0.48 eV too high (18%). Some of the measured barriers count from H₂ dissolved in the oxide, which could move that first error by 0.1 eV (6%) either way. Those are all in Si, SiGe, SiC or SiO₂, and no other material's, passivant's or step's energy was checked. r²SCAN's anharmonic X–H stretches were on average 2.6% from 12 measured ones, some of them on free surfaces. That failed our check, as it did no better between like cases than predicting no change. Against 10 measured levels of dangling bonds at Si and SiC under SiO₂, HSE06 was 0.58 eV off on average (28% of the gap). That failed our check, as it did no better between like cases than predicting no change. On Si its +1/0 levels were on average 0.31 eV too low (28%), and its 0/−1 levels 0.13 eV too high (12%). On SiC those of a C adatom over a second-layer C, which may not be the measured centre, were 2.01 eV too high (62%). On the hollow site, which was tried afterwards, its +1/0 level was 0.43 eV too low (13%), and its 0/−1 level 0.92 eV too high (28%). Against 46 measured levels of main-group defects in bulk crystals, placed in the middle of such stacks' channels, HSE06 gave a value for 43, and was 0.13 eV off on average (7% of the gap). That missed our marks, but beat predicting no change between like cases. Against 24 measured levels of transition metals placed likewise, HSE06 was 0.18 eV off on average (13% of the gap). That passed our check. Against 9 measured levels in insulators, which are less surely assigned, HSE06 gave a value for 7, and was 0.54 eV off on average (8% of the insulator's calculated gap), mostly too low. That missed our marks, but beat predicting no change between like cases. Against 36 measured valence offsets at insulators, HSE06 was 0.73 eV off on average (36% of their size), mostly too low. That missed our marks, but beat predicting no change between like cases. HSE06's isotropic hyperfine couplings were a median of 22% from 9 measured ones. That missed our marks, but beat predicting no change between like cases. For SiO₂ on the polar faces of GaN, the HSE06 barrier for holes from GaN into amorphous SiO₂, at its (0001) face, is 1.16 eV (53%) under the median of 4 laboratories' measurements, which span 1.4 eV. For SiO₂ on the polar faces of GaN, the HSE06 barrier for holes from GaN into amorphous SiO₂, at its (000-1) face, is 1.60 eV (60%) under the median of 2 laboratories' measurements, which span 1.1 eV. For SiO₂ on the polar faces of GaN, the HSE06 barrier for electrons from GaN into amorphous SiO₂, at its (0001) face, is 0.31 eV (11%) over one laboratory's measurement. For SiO₂ on the polar faces of GaN, the HSE06 barrier for electrons from GaN into amorphous SiO₂, at its (000-1) face, is 1.10 eV (52%) over one laboratory's measurement."], "members": [{"member": "H", "note": "In HSE06 these two charges are never the lowest together. In HSE06's charge +4 the passivant has left the defect's own atoms, and bonds to O229. In HSE06's charge +3 the passivant has left the defect's own atoms, and bonds to O229. In HSE06's charge +2 the passivant has left the defect's own atoms, and bonds to O229. Bare: In r²SCAN charge −1 lies 0.50 eV lower, by its relaxation alone, once the defect has moved to a site nearby, which isn't counted here. Bare: In r²SCAN charge −3 lies 1.26 eV lower, by its relaxation alone, once the defect has moved to a site nearby, which isn't counted here. Bare: In HSE06 these atoms have left their sites in the clean stack, by up to 3.6 Å: in charge +4, +3, +2, +1 and 0, N133, N134 and O241; in charge −1, −2 and −3, O241. The energies and levels of such a charge include that rearrangement. Bare: In charge 0 the atoms ended in different forms in HSE06 and r²SCAN, so part of their difference is one of structure. With the passivant: In HSE06 these atoms have left their sites in the clean stack, by up to 3.3 Å: in charge +4, +3 and +2, N133, N134 and O241; in charge +1, N134 and O241; in charge −1 and −2, O241. The energies and levels of such a charge include that rearrangement.", "HSE06": 0.94, "HISS": 1.4, "TASK": 0.21, "r²SCAN": 0.29}, {"member": "2 H", "note": "In HSE06 these two charges are never the lowest together. Bare: In r²SCAN charge −1 lies 0.50 eV lower, by its relaxation alone, once the defect has moved to a site nearby, which isn't counted here. Bare: In r²SCAN charge −3 lies 1.26 eV lower, by its relaxation alone, once the defect has moved to a site nearby, which isn't counted here. Bare: In HSE06 these atoms have left their sites in the clean stack, by up to 3.6 Å: in charge +4, +3, +2, +1 and 0, N133, N134 and O241; in charge −1, −2 and −3, O241. The energies and levels of such a charge include that rearrangement. Bare: In charge 0 the atoms ended in different forms in HSE06 and r²SCAN, so part of their difference is one of structure. With the passivant: In HSE06 these atoms have left their sites in the clean stack, by up to 3.4 Å: in charge +5, +4, +3 and +2, N133, N134 and O241. The energies and levels of such a charge include that rearrangement. With the passivant: In charge +1 and 0 the atoms ended in different forms in HSE06 and r²SCAN, so part of their difference is one of structure.", "HSE06": -1.41, "HISS": -1.0, "TASK": -2.27}], "agreement": {"margin": 0.05, "HISS against HSE06": {"on_each_member's_sign": {"agree": 2, "disagree": 0}, "on_each_pair's_order": {"agree": 1, "disagree": 0}, "mean_difference": 0.435, "mean_absolute_difference_as_percent_of_the_mean_size": 37.0, "mean_absolute_difference_in_changes_between_members_as_percent_of_their_mean_size": 2.1}, "TASK against HSE06": {"on_each_member's_sign": {"agree": 2, "disagree": 0}, "on_each_pair's_order": {"agree": 1, "disagree": 0}, "mean_difference": -0.795, "mean_absolute_difference_as_percent_of_the_mean_size": 67.7, "mean_absolute_difference_in_changes_between_members_as_percent_of_their_mean_size": 5.5}}}, {"quantity": "the level +4/+2 with the passivant, in eV over the valence edge of GaN", "methods_and_checks": ["Plane-wave PAW DFT, with waves that fade out about a cutoff of 510 eV and end at 561, the one k-point (¼, ¼, ¼) and 0.01 eV of Gaussian smearing. The meta-GGA r²SCAN and the screened hybrid HSE06 each relaxed all the atoms, at a fixed lattice. The learned potential PET-MAD proposed the forms. Each defect is in its lowest held charge, and a group such as OH is whole unless a note says otherwise. A layer's band edges are calculated apart, in the same functional on a k-mesh, and lined up by the potential at its inner atoms. They are the bulk material's, and lack a thin layer's confinement, though a monolayer's are those of the lone sheet. A crystal's have r²SCAN's shift from spin–orbit coupling, which nothing else has, and a glass's lie in the tails of its bands. Against 10 measured activation energies of H₂'s reaction with dangling bonds and of the H's loss, with zero-point terms, HSE06 was 0.35 eV off on average (16% of their size). That missed our marks, but beat predicting no change between like cases. The others' mean misses were: HISS 0.36 eV (17%), r²SCAN 0.39 eV (18%). At the Si and Ge of a channel, its barriers counted from H₂ in the gas were on average 0.33 eV too low (21%), and its energies to free an H atom 0.48 eV too high (18%). Some of the measured barriers count from H₂ dissolved in the oxide, which could move that first error by 0.1 eV (6%) either way. Those are all in Si, SiGe, SiC or SiO₂, and no other material's, passivant's or step's energy was checked. r²SCAN's anharmonic X–H stretches were on average 2.6% from 12 measured ones, some of them on free surfaces. That failed our check, as it did no better between like cases than predicting no change. Against 10 measured levels of dangling bonds at Si and SiC under SiO₂, HSE06 was 0.58 eV off on average (28% of the gap). That failed our check, as it did no better between like cases than predicting no change. On Si its +1/0 levels were on average 0.31 eV too low (28%), and its 0/−1 levels 0.13 eV too high (12%). On SiC those of a C adatom over a second-layer C, which may not be the measured centre, were 2.01 eV too high (62%). On the hollow site, which was tried afterwards, its +1/0 level was 0.43 eV too low (13%), and its 0/−1 level 0.92 eV too high (28%). Against 46 measured levels of main-group defects in bulk crystals, placed in the middle of such stacks' channels, HSE06 gave a value for 43, and was 0.13 eV off on average (7% of the gap). That missed our marks, but beat predicting no change between like cases. Against 24 measured levels of transition metals placed likewise, HSE06 was 0.18 eV off on average (13% of the gap). That passed our check. Against 9 measured levels in insulators, which are less surely assigned, HSE06 gave a value for 7, and was 0.54 eV off on average (8% of the insulator's calculated gap), mostly too low. That missed our marks, but beat predicting no change between like cases. Against 36 measured valence offsets at insulators, HSE06 was 0.73 eV off on average (36% of their size), mostly too low. That missed our marks, but beat predicting no change between like cases. HSE06's isotropic hyperfine couplings were a median of 22% from 9 measured ones. That missed our marks, but beat predicting no change between like cases. For SiO₂ on the polar faces of GaN, the HSE06 barrier for holes from GaN into amorphous SiO₂, at its (0001) face, is 1.16 eV (53%) under the median of 4 laboratories' measurements, which span 1.4 eV. For SiO₂ on the polar faces of GaN, the HSE06 barrier for holes from GaN into amorphous SiO₂, at its (000-1) face, is 1.60 eV (60%) under the median of 2 laboratories' measurements, which span 1.1 eV. For SiO₂ on the polar faces of GaN, the HSE06 barrier for electrons from GaN into amorphous SiO₂, at its (0001) face, is 0.31 eV (11%) over one laboratory's measurement. For SiO₂ on the polar faces of GaN, the HSE06 barrier for electrons from GaN into amorphous SiO₂, at its (000-1) face, is 1.10 eV (52%) over one laboratory's measurement."], "members": [{"member": "H", "note": "In HSE06's charge +4 the passivant has left the defect's own atoms, and bonds to O229. In HSE06's charge +3 the passivant has left the defect's own atoms, and bonds to O229. In HSE06's charge +2 the passivant has left the defect's own atoms, and bonds to O229. Bare: In r²SCAN charge −1 lies 0.50 eV lower, by its relaxation alone, once the defect has moved to a site nearby, which isn't counted here. Bare: In r²SCAN charge −3 lies 1.26 eV lower, by its relaxation alone, once the defect has moved to a site nearby, which isn't counted here. Bare: In HSE06 these atoms have left their sites in the clean stack, by up to 3.6 Å: in charge +4, +3, +2, +1 and 0, N133, N134 and O241; in charge −1, −2 and −3, O241. The energies and levels of such a charge include that rearrangement. Bare: In charge 0 the atoms ended in different forms in HSE06 and r²SCAN, so part of their difference is one of structure. With the passivant: In HSE06 these atoms have left their sites in the clean stack, by up to 3.3 Å: in charge +4, +3 and +2, N133, N134 and O241; in charge +1, N134 and O241; in charge −1 and −2, O241. The energies and levels of such a charge include that rearrangement.", "HSE06": 0.61, "HISS": 1.08, "TASK": -0.02, "r²SCAN": 0.01}, {"member": "3 H", "note": "In HSE06 these two charges are never the lowest together. In HSE06's charge +4 the passivant has left the defect's own atoms, and bonds to O153, O229 and O247. Bare: In r²SCAN charge −1 lies 0.50 eV lower, by its relaxation alone, once the defect has moved to a site nearby, which isn't counted here. Bare: In r²SCAN charge −3 lies 1.26 eV lower, by its relaxation alone, once the defect has moved to a site nearby, which isn't counted here. Bare: In HSE06 these atoms have left their sites in the clean stack, by up to 3.6 Å: in charge +4, +3, +2, +1 and 0, N133, N134 and O241; in charge −1, −2 and −3, O241. The energies and levels of such a charge include that rearrangement. Bare: In charge 0 the atoms ended in different forms in HSE06 and r²SCAN, so part of their difference is one of structure. With the passivant: In HSE06 these atoms have left their sites in the clean stack, by up to 3.4 Å: in charge +6, +5 and +4, N133, N134 and O241. The energies and levels of such a charge include that rearrangement. With the passivant: In charge 0 the atoms ended in different forms in HSE06 and r²SCAN, so part of their difference is one of structure.", "HSE06": 0.95, "HISS": 1.24, "TASK": 0.67}], "agreement": {"margin": 0.05, "HISS against HSE06": {"on_each_member's_sign": {"agree": 2, "disagree": 0}, "on_each_pair's_order": {"agree": 1, "disagree": 0}, "mean_difference": 0.38, "mean_absolute_difference_as_percent_of_the_mean_size": 48.7, "mean_absolute_difference_in_changes_between_members_as_percent_of_their_mean_size": 52.9}, "TASK against HSE06": {"on_each_member's_sign": {"agree": 1, "disagree": 0, "too_close_to_tell": 1}, "on_each_pair's_order": {"agree": 1, "disagree": 0}, "mean_difference": -0.455, "mean_absolute_difference_as_percent_of_the_mean_size": 58.3, "mean_absolute_difference_in_changes_between_members_as_percent_of_their_mean_size": 102.9}}}, {"quantity": "the level +3/+2 with the passivant, in eV over the valence edge of GaN", "methods_and_checks": ["Plane-wave PAW DFT, with waves that fade out about a cutoff of 510 eV and end at 561, the one k-point (¼, ¼, ¼) and 0.01 eV of Gaussian smearing. The meta-GGA r²SCAN and the screened hybrid HSE06 each relaxed all the atoms, at a fixed lattice. The learned potential PET-MAD proposed the forms. Each defect is in its lowest held charge, and a group such as OH is whole unless a note says otherwise. A layer's band edges are calculated apart, in the same functional on a k-mesh, and lined up by the potential at its inner atoms. They are the bulk material's, and lack a thin layer's confinement, though a monolayer's are those of the lone sheet. A crystal's have r²SCAN's shift from spin–orbit coupling, which nothing else has, and a glass's lie in the tails of its bands. Against 10 measured activation energies of H₂'s reaction with dangling bonds and of the H's loss, with zero-point terms, HSE06 was 0.35 eV off on average (16% of their size). That missed our marks, but beat predicting no change between like cases. The others' mean misses were: HISS 0.36 eV (17%), r²SCAN 0.39 eV (18%). At the Si and Ge of a channel, its barriers counted from H₂ in the gas were on average 0.33 eV too low (21%), and its energies to free an H atom 0.48 eV too high (18%). Some of the measured barriers count from H₂ dissolved in the oxide, which could move that first error by 0.1 eV (6%) either way. Those are all in Si, SiGe, SiC or SiO₂, and no other material's, passivant's or step's energy was checked. r²SCAN's anharmonic X–H stretches were on average 2.6% from 12 measured ones, some of them on free surfaces. That failed our check, as it did no better between like cases than predicting no change. Against 10 measured levels of dangling bonds at Si and SiC under SiO₂, HSE06 was 0.58 eV off on average (28% of the gap). That failed our check, as it did no better between like cases than predicting no change. On Si its +1/0 levels were on average 0.31 eV too low (28%), and its 0/−1 levels 0.13 eV too high (12%). On SiC those of a C adatom over a second-layer C, which may not be the measured centre, were 2.01 eV too high (62%). On the hollow site, which was tried afterwards, its +1/0 level was 0.43 eV too low (13%), and its 0/−1 level 0.92 eV too high (28%). Against 46 measured levels of main-group defects in bulk crystals, placed in the middle of such stacks' channels, HSE06 gave a value for 43, and was 0.13 eV off on average (7% of the gap). That missed our marks, but beat predicting no change between like cases. Against 24 measured levels of transition metals placed likewise, HSE06 was 0.18 eV off on average (13% of the gap). That passed our check. Against 9 measured levels in insulators, which are less surely assigned, HSE06 gave a value for 7, and was 0.54 eV off on average (8% of the insulator's calculated gap), mostly too low. That missed our marks, but beat predicting no change between like cases. Against 36 measured valence offsets at insulators, HSE06 was 0.73 eV off on average (36% of their size), mostly too low. That missed our marks, but beat predicting no change between like cases. HSE06's isotropic hyperfine couplings were a median of 22% from 9 measured ones. That missed our marks, but beat predicting no change between like cases. For SiO₂ on the polar faces of GaN, the HSE06 barrier for holes from GaN into amorphous SiO₂, at its (0001) face, is 1.16 eV (53%) under the median of 4 laboratories' measurements, which span 1.4 eV. For SiO₂ on the polar faces of GaN, the HSE06 barrier for holes from GaN into amorphous SiO₂, at its (000-1) face, is 1.60 eV (60%) under the median of 2 laboratories' measurements, which span 1.1 eV. For SiO₂ on the polar faces of GaN, the HSE06 barrier for electrons from GaN into amorphous SiO₂, at its (0001) face, is 0.31 eV (11%) over one laboratory's measurement. For SiO₂ on the polar faces of GaN, the HSE06 barrier for electrons from GaN into amorphous SiO₂, at its (000-1) face, is 1.10 eV (52%) over one laboratory's measurement."], "members": [{"member": "H", "note": "In HSE06 these two charges are never the lowest together. In HSE06's charge +4 the passivant has left the defect's own atoms, and bonds to O229. In HSE06's charge +3 the passivant has left the defect's own atoms, and bonds to O229. In HSE06's charge +2 the passivant has left the defect's own atoms, and bonds to O229. Bare: In r²SCAN charge −1 lies 0.50 eV lower, by its relaxation alone, once the defect has moved to a site nearby, which isn't counted here. Bare: In r²SCAN charge −3 lies 1.26 eV lower, by its relaxation alone, once the defect has moved to a site nearby, which isn't counted here. Bare: In HSE06 these atoms have left their sites in the clean stack, by up to 3.6 Å: in charge +4, +3, +2, +1 and 0, N133, N134 and O241; in charge −1, −2 and −3, O241. The energies and levels of such a charge include that rearrangement. Bare: In charge 0 the atoms ended in different forms in HSE06 and r²SCAN, so part of their difference is one of structure. With the passivant: In HSE06 these atoms have left their sites in the clean stack, by up to 3.3 Å: in charge +4, +3 and +2, N133, N134 and O241; in charge +1, N134 and O241; in charge −1 and −2, O241. The energies and levels of such a charge include that rearrangement.", "HSE06": 0.28, "HISS": 0.76, "TASK": -0.25, "r²SCAN": -0.27}, {"member": "2 H", "note": "In HSE06 these two charges are never the lowest together. Bare: In r²SCAN charge −1 lies 0.50 eV lower, by its relaxation alone, once the defect has moved to a site nearby, which isn't counted here. Bare: In r²SCAN charge −3 lies 1.26 eV lower, by its relaxation alone, once the defect has moved to a site nearby, which isn't counted here. Bare: In HSE06 these atoms have left their sites in the clean stack, by up to 3.6 Å: in charge +4, +3, +2, +1 and 0, N133, N134 and O241; in charge −1, −2 and −3, O241. The energies and levels of such a charge include that rearrangement. Bare: In charge 0 the atoms ended in different forms in HSE06 and r²SCAN, so part of their difference is one of structure. With the passivant: In HSE06 these atoms have left their sites in the clean stack, by up to 3.4 Å: in charge +5, +4, +3 and +2, N133, N134 and O241. The energies and levels of such a charge include that rearrangement. With the passivant: In charge +1 and 0 the atoms ended in different forms in HSE06 and r²SCAN, so part of their difference is one of structure.", "HSE06": 2.15, "HISS": 2.66, "TASK": 1.7, "r²SCAN": 1.47}], "agreement": {"margin": 0.05, "HISS against HSE06": {"on_each_member's_sign": {"agree": 2, "disagree": 0}, "on_each_pair's_order": {"agree": 1, "disagree": 0}, "mean_difference": 0.495, "mean_absolute_difference_as_percent_of_the_mean_size": 40.7, "mean_absolute_difference_in_changes_between_members_as_percent_of_their_mean_size": 1.6}, "TASK against HSE06": {"on_each_member's_sign": {"agree": 1, "disagree": 1}, "on_each_pair's_order": {"agree": 1, "disagree": 0}, "mean_difference": -0.49, "mean_absolute_difference_as_percent_of_the_mean_size": 40.3, "mean_absolute_difference_in_changes_between_members_as_percent_of_their_mean_size": 4.3}, "r²SCAN against HSE06": {"on_each_member's_sign": {"agree": 1, "disagree": 1}, "on_each_pair's_order": {"agree": 1, "disagree": 0}, "mean_difference": -0.615, "mean_absolute_difference_as_percent_of_the_mean_size": 50.6, "mean_absolute_difference_in_changes_between_members_as_percent_of_their_mean_size": 7.0}}}, {"quantity": "the level +2/+1 with the passivant, in eV over the valence edge of GaN", "methods_and_checks": ["Plane-wave PAW DFT, with waves that fade out about a cutoff of 510 eV and end at 561, the one k-point (¼, ¼, ¼) and 0.01 eV of Gaussian smearing. The meta-GGA r²SCAN and the screened hybrid HSE06 each relaxed all the atoms, at a fixed lattice. The learned potential PET-MAD proposed the forms. Each defect is in its lowest held charge, and a group such as OH is whole unless a note says otherwise. A layer's band edges are calculated apart, in the same functional on a k-mesh, and lined up by the potential at its inner atoms. They are the bulk material's, and lack a thin layer's confinement, though a monolayer's are those of the lone sheet. A crystal's have r²SCAN's shift from spin–orbit coupling, which nothing else has, and a glass's lie in the tails of its bands. Against 10 measured activation energies of H₂'s reaction with dangling bonds and of the H's loss, with zero-point terms, HSE06 was 0.35 eV off on average (16% of their size). That missed our marks, but beat predicting no change between like cases. The others' mean misses were: HISS 0.36 eV (17%), r²SCAN 0.39 eV (18%). At the Si and Ge of a channel, its barriers counted from H₂ in the gas were on average 0.33 eV too low (21%), and its energies to free an H atom 0.48 eV too high (18%). Some of the measured barriers count from H₂ dissolved in the oxide, which could move that first error by 0.1 eV (6%) either way. Those are all in Si, SiGe, SiC or SiO₂, and no other material's, passivant's or step's energy was checked. r²SCAN's anharmonic X–H stretches were on average 2.6% from 12 measured ones, some of them on free surfaces. That failed our check, as it did no better between like cases than predicting no change. Against 10 measured levels of dangling bonds at Si and SiC under SiO₂, HSE06 was 0.58 eV off on average (28% of the gap). That failed our check, as it did no better between like cases than predicting no change. On Si its +1/0 levels were on average 0.31 eV too low (28%), and its 0/−1 levels 0.13 eV too high (12%). On SiC those of a C adatom over a second-layer C, which may not be the measured centre, were 2.01 eV too high (62%). On the hollow site, which was tried afterwards, its +1/0 level was 0.43 eV too low (13%), and its 0/−1 level 0.92 eV too high (28%). Against 46 measured levels of main-group defects in bulk crystals, placed in the middle of such stacks' channels, HSE06 gave a value for 43, and was 0.13 eV off on average (7% of the gap). That missed our marks, but beat predicting no change between like cases. Against 24 measured levels of transition metals placed likewise, HSE06 was 0.18 eV off on average (13% of the gap). That passed our check. Against 9 measured levels in insulators, which are less surely assigned, HSE06 gave a value for 7, and was 0.54 eV off on average (8% of the insulator's calculated gap), mostly too low. That missed our marks, but beat predicting no change between like cases. Against 36 measured valence offsets at insulators, HSE06 was 0.73 eV off on average (36% of their size), mostly too low. That missed our marks, but beat predicting no change between like cases. HSE06's isotropic hyperfine couplings were a median of 22% from 9 measured ones. That missed our marks, but beat predicting no change between like cases. For SiO₂ on the polar faces of GaN, the HSE06 barrier for holes from GaN into amorphous SiO₂, at its (0001) face, is 1.16 eV (53%) under the median of 4 laboratories' measurements, which span 1.4 eV. For SiO₂ on the polar faces of GaN, the HSE06 barrier for holes from GaN into amorphous SiO₂, at its (000-1) face, is 1.60 eV (60%) under the median of 2 laboratories' measurements, which span 1.1 eV. For SiO₂ on the polar faces of GaN, the HSE06 barrier for electrons from GaN into amorphous SiO₂, at its (0001) face, is 0.31 eV (11%) over one laboratory's measurement. For SiO₂ on the polar faces of GaN, the HSE06 barrier for electrons from GaN into amorphous SiO₂, at its (000-1) face, is 1.10 eV (52%) over one laboratory's measurement."], "members": [{"member": "H", "note": "In HSE06 these two charges are never the lowest together. In HSE06's charge +4 the passivant has left the defect's own atoms, and bonds to O229. In HSE06's charge +3 the passivant has left the defect's own atoms, and bonds to O229. In HSE06's charge +2 the passivant has left the defect's own atoms, and bonds to O229. Bare: In r²SCAN charge −1 lies 0.50 eV lower, by its relaxation alone, once the defect has moved to a site nearby, which isn't counted here. Bare: In r²SCAN charge −3 lies 1.26 eV lower, by its relaxation alone, once the defect has moved to a site nearby, which isn't counted here. Bare: In HSE06 these atoms have left their sites in the clean stack, by up to 3.6 Å: in charge +4, +3, +2, +1 and 0, N133, N134 and O241; in charge −1, −2 and −3, O241. The energies and levels of such a charge include that rearrangement. Bare: In charge 0 the atoms ended in different forms in HSE06 and r²SCAN, so part of their difference is one of structure. With the passivant: In HSE06 these atoms have left their sites in the clean stack, by up to 3.3 Å: in charge +4, +3 and +2, N133, N134 and O241; in charge +1, N134 and O241; in charge −1 and −2, O241. The energies and levels of such a charge include that rearrangement.", "HSE06": 2.62, "HISS": 2.97, "TASK": 2.7, "r²SCAN": 1.88}, {"member": "2 H", "note": "In HSE06 these two charges are never the lowest together. Bare: In r²SCAN charge −1 lies 0.50 eV lower, by its relaxation alone, once the defect has moved to a site nearby, which isn't counted here. Bare: In r²SCAN charge −3 lies 1.26 eV lower, by its relaxation alone, once the defect has moved to a site nearby, which isn't counted here. Bare: In HSE06 these atoms have left their sites in the clean stack, by up to 3.6 Å: in charge +4, +3, +2, +1 and 0, N133, N134 and O241; in charge −1, −2 and −3, O241. The energies and levels of such a charge include that rearrangement. Bare: In charge 0 the atoms ended in different forms in HSE06 and r²SCAN, so part of their difference is one of structure. With the passivant: In HSE06 these atoms have left their sites in the clean stack, by up to 3.4 Å: in charge +5, +4, +3 and +2, N133, N134 and O241. The energies and levels of such a charge include that rearrangement. With the passivant: In charge +1 and 0 the atoms ended in different forms in HSE06 and r²SCAN, so part of their difference is one of structure.", "HSE06": 1.39, "HISS": 1.42, "TASK": 1.01, "r²SCAN": 0.6}, {"member": "3 H", "note": "In HSE06 these two charges are never the lowest together. In HSE06's charge +4 the passivant has left the defect's own atoms, and bonds to O153, O229 and O247. Bare: In r²SCAN charge −1 lies 0.50 eV lower, by its relaxation alone, once the defect has moved to a site nearby, which isn't counted here. Bare: In r²SCAN charge −3 lies 1.26 eV lower, by its relaxation alone, once the defect has moved to a site nearby, which isn't counted here. Bare: In HSE06 these atoms have left their sites in the clean stack, by up to 3.6 Å: in charge +4, +3, +2, +1 and 0, N133, N134 and O241; in charge −1, −2 and −3, O241. The energies and levels of such a charge include that rearrangement. Bare: In charge 0 the atoms ended in different forms in HSE06 and r²SCAN, so part of their difference is one of structure. With the passivant: In HSE06 these atoms have left their sites in the clean stack, by up to 3.4 Å: in charge +6, +5 and +4, N133, N134 and O241. The energies and levels of such a charge include that rearrangement. With the passivant: In charge 0 the atoms ended in different forms in HSE06 and r²SCAN, so part of their difference is one of structure.", "HSE06": -0.38, "HISS": -0.25, "TASK": -1.36}], "agreement": {"margin": 0.05, "HISS against HSE06": {"on_each_member's_sign": {"agree": 3, "disagree": 0}, "on_each_pair's_order": {"agree": 3, "disagree": 0}, "mean_difference": 0.17, "mean_absolute_difference_as_percent_of_the_mean_size": 11.6, "mean_absolute_difference_in_changes_between_members_as_percent_of_their_mean_size": 10.7}, "TASK against HSE06": {"on_each_member's_sign": {"agree": 3, "disagree": 0}, "on_each_pair's_order": {"agree": 3, "disagree": 0}, "mean_difference": -0.427, "mean_absolute_difference_as_percent_of_the_mean_size": 32.8, "mean_absolute_difference_in_changes_between_members_as_percent_of_their_mean_size": 35.3}, "r²SCAN against HSE06": {"on_each_member's_sign": {"agree": 2, "disagree": 0}, "on_each_pair's_order": {"agree": 1, "disagree": 0}, "mean_difference": -0.765, "mean_absolute_difference_as_percent_of_the_mean_size": 38.2, "mean_absolute_difference_in_changes_between_members_as_percent_of_their_mean_size": 4.1}}}, {"quantity": "the level +1/0 with the passivant, in eV over the valence edge of GaN", "methods_and_checks": ["Plane-wave PAW DFT, with waves that fade out about a cutoff of 510 eV and end at 561, the one k-point (¼, ¼, ¼) and 0.01 eV of Gaussian smearing. The meta-GGA r²SCAN and the screened hybrid HSE06 each relaxed all the atoms, at a fixed lattice. The learned potential PET-MAD proposed the forms. Each defect is in its lowest held charge, and a group such as OH is whole unless a note says otherwise. A layer's band edges are calculated apart, in the same functional on a k-mesh, and lined up by the potential at its inner atoms. They are the bulk material's, and lack a thin layer's confinement, though a monolayer's are those of the lone sheet. A crystal's have r²SCAN's shift from spin–orbit coupling, which nothing else has, and a glass's lie in the tails of its bands. Against 10 measured activation energies of H₂'s reaction with dangling bonds and of the H's loss, with zero-point terms, HSE06 was 0.35 eV off on average (16% of their size). That missed our marks, but beat predicting no change between like cases. The others' mean misses were: HISS 0.36 eV (17%), r²SCAN 0.39 eV (18%). At the Si and Ge of a channel, its barriers counted from H₂ in the gas were on average 0.33 eV too low (21%), and its energies to free an H atom 0.48 eV too high (18%). Some of the measured barriers count from H₂ dissolved in the oxide, which could move that first error by 0.1 eV (6%) either way. Those are all in Si, SiGe, SiC or SiO₂, and no other material's, passivant's or step's energy was checked. r²SCAN's anharmonic X–H stretches were on average 2.6% from 12 measured ones, some of them on free surfaces. That failed our check, as it did no better between like cases than predicting no change. Against 10 measured levels of dangling bonds at Si and SiC under SiO₂, HSE06 was 0.58 eV off on average (28% of the gap). That failed our check, as it did no better between like cases than predicting no change. On Si its +1/0 levels were on average 0.31 eV too low (28%), and its 0/−1 levels 0.13 eV too high (12%). On SiC those of a C adatom over a second-layer C, which may not be the measured centre, were 2.01 eV too high (62%). On the hollow site, which was tried afterwards, its +1/0 level was 0.43 eV too low (13%), and its 0/−1 level 0.92 eV too high (28%). Against 46 measured levels of main-group defects in bulk crystals, placed in the middle of such stacks' channels, HSE06 gave a value for 43, and was 0.13 eV off on average (7% of the gap). That missed our marks, but beat predicting no change between like cases. Against 24 measured levels of transition metals placed likewise, HSE06 was 0.18 eV off on average (13% of the gap). That passed our check. Against 9 measured levels in insulators, which are less surely assigned, HSE06 gave a value for 7, and was 0.54 eV off on average (8% of the insulator's calculated gap), mostly too low. That missed our marks, but beat predicting no change between like cases. Against 36 measured valence offsets at insulators, HSE06 was 0.73 eV off on average (36% of their size), mostly too low. That missed our marks, but beat predicting no change between like cases. HSE06's isotropic hyperfine couplings were a median of 22% from 9 measured ones. That missed our marks, but beat predicting no change between like cases. For SiO₂ on the polar faces of GaN, the HSE06 barrier for holes from GaN into amorphous SiO₂, at its (0001) face, is 1.16 eV (53%) under the median of 4 laboratories' measurements, which span 1.4 eV. For SiO₂ on the polar faces of GaN, the HSE06 barrier for holes from GaN into amorphous SiO₂, at its (000-1) face, is 1.60 eV (60%) under the median of 2 laboratories' measurements, which span 1.1 eV. For SiO₂ on the polar faces of GaN, the HSE06 barrier for electrons from GaN into amorphous SiO₂, at its (0001) face, is 0.31 eV (11%) over one laboratory's measurement. For SiO₂ on the polar faces of GaN, the HSE06 barrier for electrons from GaN into amorphous SiO₂, at its (000-1) face, is 1.10 eV (52%) over one laboratory's measurement."], "members": [{"member": "H", "note": "In HSE06 these two charges are never the lowest together. In HSE06's charge +4 the passivant has left the defect's own atoms, and bonds to O229. In HSE06's charge +3 the passivant has left the defect's own atoms, and bonds to O229. In HSE06's charge +2 the passivant has left the defect's own atoms, and bonds to O229. Bare: In r²SCAN charge −1 lies 0.50 eV lower, by its relaxation alone, once the defect has moved to a site nearby, which isn't counted here. Bare: In r²SCAN charge −3 lies 1.26 eV lower, by its relaxation alone, once the defect has moved to a site nearby, which isn't counted here. Bare: In HSE06 these atoms have left their sites in the clean stack, by up to 3.6 Å: in charge +4, +3, +2, +1 and 0, N133, N134 and O241; in charge −1, −2 and −3, O241. The energies and levels of such a charge include that rearrangement. Bare: In charge 0 the atoms ended in different forms in HSE06 and r²SCAN, so part of their difference is one of structure. With the passivant: In HSE06 these atoms have left their sites in the clean stack, by up to 3.3 Å: in charge +4, +3 and +2, N133, N134 and O241; in charge +1, N134 and O241; in charge −1 and −2, O241. The energies and levels of such a charge include that rearrangement.", "HSE06": 1.33, "HISS": 1.85, "TASK": 0.76, "r²SCAN": 0.74}, {"member": "2 H", "note": "In HSE06 these two charges are never the lowest together. Bare: In r²SCAN charge −1 lies 0.50 eV lower, by its relaxation alone, once the defect has moved to a site nearby, which isn't counted here. Bare: In r²SCAN charge −3 lies 1.26 eV lower, by its relaxation alone, once the defect has moved to a site nearby, which isn't counted here. Bare: In HSE06 these atoms have left their sites in the clean stack, by up to 3.6 Å: in charge +4, +3, +2, +1 and 0, N133, N134 and O241; in charge −1, −2 and −3, O241. The energies and levels of such a charge include that rearrangement. Bare: In charge 0 the atoms ended in different forms in HSE06 and r²SCAN, so part of their difference is one of structure. With the passivant: In HSE06 these atoms have left their sites in the clean stack, by up to 3.4 Å: in charge +5, +4, +3 and +2, N133, N134 and O241. The energies and levels of such a charge include that rearrangement. With the passivant: In charge +1 and 0 the atoms ended in different forms in HSE06 and r²SCAN, so part of their difference is one of structure.", "HSE06": 0.76, "HISS": 1.24, "TASK": 0.21, "r²SCAN": 0.2}, {"member": "3 H", "note": "In HSE06's charge +4 the passivant has left the defect's own atoms, and bonds to O153, O229 and O247. Bare: In r²SCAN charge −1 lies 0.50 eV lower, by its relaxation alone, once the defect has moved to a site nearby, which isn't counted here. Bare: In r²SCAN charge −3 lies 1.26 eV lower, by its relaxation alone, once the defect has moved to a site nearby, which isn't counted here. Bare: In HSE06 these atoms have left their sites in the clean stack, by up to 3.6 Å: in charge +4, +3, +2, +1 and 0, N133, N134 and O241; in charge −1, −2 and −3, O241. The energies and levels of such a charge include that rearrangement. Bare: In charge 0 the atoms ended in different forms in HSE06 and r²SCAN, so part of their difference is one of structure. With the passivant: In HSE06 these atoms have left their sites in the clean stack, by up to 3.4 Å: in charge +6, +5 and +4, N133, N134 and O241. The energies and levels of such a charge include that rearrangement. With the passivant: In charge 0 the atoms ended in different forms in HSE06 and r²SCAN, so part of their difference is one of structure.", "HSE06": 0.73, "HISS": 1.22, "TASK": 0.23}]}, {"quantity": "the level 0/−1 with the passivant, in eV over the valence edge of GaN", "methods_and_checks": ["Plane-wave PAW DFT, with waves that fade out about a cutoff of 510 eV and end at 561, the one k-point (¼, ¼, ¼) and 0.01 eV of Gaussian smearing. The meta-GGA r²SCAN and the screened hybrid HSE06 each relaxed all the atoms, at a fixed lattice. The learned potential PET-MAD proposed the forms. Each defect is in its lowest held charge, and a group such as OH is whole unless a note says otherwise. A layer's band edges are calculated apart, in the same functional on a k-mesh, and lined up by the potential at its inner atoms. They are the bulk material's, and lack a thin layer's confinement, though a monolayer's are those of the lone sheet. A crystal's have r²SCAN's shift from spin–orbit coupling, which nothing else has, and a glass's lie in the tails of its bands. Against 10 measured activation energies of H₂'s reaction with dangling bonds and of the H's loss, with zero-point terms, HSE06 was 0.35 eV off on average (16% of their size). That missed our marks, but beat predicting no change between like cases. The others' mean misses were: HISS 0.36 eV (17%), r²SCAN 0.39 eV (18%). At the Si and Ge of a channel, its barriers counted from H₂ in the gas were on average 0.33 eV too low (21%), and its energies to free an H atom 0.48 eV too high (18%). Some of the measured barriers count from H₂ dissolved in the oxide, which could move that first error by 0.1 eV (6%) either way. Those are all in Si, SiGe, SiC or SiO₂, and no other material's, passivant's or step's energy was checked. r²SCAN's anharmonic X–H stretches were on average 2.6% from 12 measured ones, some of them on free surfaces. That failed our check, as it did no better between like cases than predicting no change. Against 10 measured levels of dangling bonds at Si and SiC under SiO₂, HSE06 was 0.58 eV off on average (28% of the gap). That failed our check, as it did no better between like cases than predicting no change. On Si its +1/0 levels were on average 0.31 eV too low (28%), and its 0/−1 levels 0.13 eV too high (12%). On SiC those of a C adatom over a second-layer C, which may not be the measured centre, were 2.01 eV too high (62%). On the hollow site, which was tried afterwards, its +1/0 level was 0.43 eV too low (13%), and its 0/−1 level 0.92 eV too high (28%). Against 46 measured levels of main-group defects in bulk crystals, placed in the middle of such stacks' channels, HSE06 gave a value for 43, and was 0.13 eV off on average (7% of the gap). That missed our marks, but beat predicting no change between like cases. Against 24 measured levels of transition metals placed likewise, HSE06 was 0.18 eV off on average (13% of the gap). That passed our check. Against 9 measured levels in insulators, which are less surely assigned, HSE06 gave a value for 7, and was 0.54 eV off on average (8% of the insulator's calculated gap), mostly too low. That missed our marks, but beat predicting no change between like cases. Against 36 measured valence offsets at insulators, HSE06 was 0.73 eV off on average (36% of their size), mostly too low. That missed our marks, but beat predicting no change between like cases. HSE06's isotropic hyperfine couplings were a median of 22% from 9 measured ones. That missed our marks, but beat predicting no change between like cases. For SiO₂ on the polar faces of GaN, the HSE06 barrier for holes from GaN into amorphous SiO₂, at its (0001) face, is 1.16 eV (53%) under the median of 4 laboratories' measurements, which span 1.4 eV. For SiO₂ on the polar faces of GaN, the HSE06 barrier for holes from GaN into amorphous SiO₂, at its (000-1) face, is 1.60 eV (60%) under the median of 2 laboratories' measurements, which span 1.1 eV. For SiO₂ on the polar faces of GaN, the HSE06 barrier for electrons from GaN into amorphous SiO₂, at its (0001) face, is 0.31 eV (11%) over one laboratory's measurement. For SiO₂ on the polar faces of GaN, the HSE06 barrier for electrons from GaN into amorphous SiO₂, at its (000-1) face, is 1.10 eV (52%) over one laboratory's measurement."], "members": [{"member": "H", "note": "In HSE06 these two charges are never the lowest together. In HSE06's charge +4 the passivant has left the defect's own atoms, and bonds to O229. In HSE06's charge +3 the passivant has left the defect's own atoms, and bonds to O229. In HSE06's charge +2 the passivant has left the defect's own atoms, and bonds to O229. Bare: In r²SCAN charge −1 lies 0.50 eV lower, by its relaxation alone, once the defect has moved to a site nearby, which isn't counted here. Bare: In r²SCAN charge −3 lies 1.26 eV lower, by its relaxation alone, once the defect has moved to a site nearby, which isn't counted here. Bare: In HSE06 these atoms have left their sites in the clean stack, by up to 3.6 Å: in charge +4, +3, +2, +1 and 0, N133, N134 and O241; in charge −1, −2 and −3, O241. The energies and levels of such a charge include that rearrangement. Bare: In charge 0 the atoms ended in different forms in HSE06 and r²SCAN, so part of their difference is one of structure. With the passivant: In HSE06 these atoms have left their sites in the clean stack, by up to 3.3 Å: in charge +4, +3 and +2, N133, N134 and O241; in charge +1, N134 and O241; in charge −1 and −2, O241. The energies and levels of such a charge include that rearrangement.", "HSE06": 1.61, "TASK": 0.65, "r²SCAN": 0.86}, {"member": "2 H", "note": "Bare: In r²SCAN charge −1 lies 0.50 eV lower, by its relaxation alone, once the defect has moved to a site nearby, which isn't counted here. Bare: In r²SCAN charge −3 lies 1.26 eV lower, by its relaxation alone, once the defect has moved to a site nearby, which isn't counted here. Bare: In HSE06 these atoms have left their sites in the clean stack, by up to 3.6 Å: in charge +4, +3, +2, +1 and 0, N133, N134 and O241; in charge −1, −2 and −3, O241. The energies and levels of such a charge include that rearrangement. Bare: In charge 0 the atoms ended in different forms in HSE06 and r²SCAN, so part of their difference is one of structure. With the passivant: In HSE06 these atoms have left their sites in the clean stack, by up to 3.4 Å: in charge +5, +4, +3 and +2, N133, N134 and O241. The energies and levels of such a charge include that rearrangement. With the passivant: In charge +1 and 0 the atoms ended in different forms in HSE06 and r²SCAN, so part of their difference is one of structure.", "HSE06": 1.5, "HISS": 1.97, "TASK": 0.75, "r²SCAN": 1.02}]}, {"quantity": "the level +5/+4 with the passivant, in eV over the valence edge of GaN", "methods_and_checks": ["Plane-wave PAW DFT, with waves that fade out about a cutoff of 510 eV and end at 561, the one k-point (¼, ¼, ¼) and 0.01 eV of Gaussian smearing. The meta-GGA r²SCAN and the screened hybrid HSE06 each relaxed all the atoms, at a fixed lattice. The learned potential PET-MAD proposed the forms. Each defect is in its lowest held charge, and a group such as OH is whole unless a note says otherwise. A layer's band edges are calculated apart, in the same functional on a k-mesh, and lined up by the potential at its inner atoms. They are the bulk material's, and lack a thin layer's confinement, though a monolayer's are those of the lone sheet. A crystal's have r²SCAN's shift from spin–orbit coupling, which nothing else has, and a glass's lie in the tails of its bands. Against 10 measured activation energies of H₂'s reaction with dangling bonds and of the H's loss, with zero-point terms, HSE06 was 0.35 eV off on average (16% of their size). That missed our marks, but beat predicting no change between like cases. The others' mean misses were: HISS 0.36 eV (17%), r²SCAN 0.39 eV (18%). At the Si and Ge of a channel, its barriers counted from H₂ in the gas were on average 0.33 eV too low (21%), and its energies to free an H atom 0.48 eV too high (18%). Some of the measured barriers count from H₂ dissolved in the oxide, which could move that first error by 0.1 eV (6%) either way. Those are all in Si, SiGe, SiC or SiO₂, and no other material's, passivant's or step's energy was checked. r²SCAN's anharmonic X–H stretches were on average 2.6% from 12 measured ones, some of them on free surfaces. That failed our check, as it did no better between like cases than predicting no change. Against 10 measured levels of dangling bonds at Si and SiC under SiO₂, HSE06 was 0.58 eV off on average (28% of the gap). That failed our check, as it did no better between like cases than predicting no change. On Si its +1/0 levels were on average 0.31 eV too low (28%), and its 0/−1 levels 0.13 eV too high (12%). On SiC those of a C adatom over a second-layer C, which may not be the measured centre, were 2.01 eV too high (62%). On the hollow site, which was tried afterwards, its +1/0 level was 0.43 eV too low (13%), and its 0/−1 level 0.92 eV too high (28%). Against 46 measured levels of main-group defects in bulk crystals, placed in the middle of such stacks' channels, HSE06 gave a value for 43, and was 0.13 eV off on average (7% of the gap). That missed our marks, but beat predicting no change between like cases. Against 24 measured levels of transition metals placed likewise, HSE06 was 0.18 eV off on average (13% of the gap). That passed our check. Against 9 measured levels in insulators, which are less surely assigned, HSE06 gave a value for 7, and was 0.54 eV off on average (8% of the insulator's calculated gap), mostly too low. That missed our marks, but beat predicting no change between like cases. Against 36 measured valence offsets at insulators, HSE06 was 0.73 eV off on average (36% of their size), mostly too low. That missed our marks, but beat predicting no change between like cases. HSE06's isotropic hyperfine couplings were a median of 22% from 9 measured ones. That missed our marks, but beat predicting no change between like cases. For SiO₂ on the polar faces of GaN, the HSE06 barrier for holes from GaN into amorphous SiO₂, at its (0001) face, is 1.16 eV (53%) under the median of 4 laboratories' measurements, which span 1.4 eV. For SiO₂ on the polar faces of GaN, the HSE06 barrier for holes from GaN into amorphous SiO₂, at its (000-1) face, is 1.60 eV (60%) under the median of 2 laboratories' measurements, which span 1.1 eV. For SiO₂ on the polar faces of GaN, the HSE06 barrier for electrons from GaN into amorphous SiO₂, at its (0001) face, is 0.31 eV (11%) over one laboratory's measurement. For SiO₂ on the polar faces of GaN, the HSE06 barrier for electrons from GaN into amorphous SiO₂, at its (000-1) face, is 1.10 eV (52%) over one laboratory's measurement."], "members": [{"member": "2 H", "note": "In HSE06 these two charges are never the lowest together. Bare: In r²SCAN charge −1 lies 0.50 eV lower, by its relaxation alone, once the defect has moved to a site nearby, which isn't counted here. Bare: In r²SCAN charge −3 lies 1.26 eV lower, by its relaxation alone, once the defect has moved to a site nearby, which isn't counted here. Bare: In HSE06 these atoms have left their sites in the clean stack, by up to 3.6 Å: in charge +4, +3, +2, +1 and 0, N133, N134 and O241; in charge −1, −2 and −3, O241. The energies and levels of such a charge include that rearrangement. Bare: In charge 0 the atoms ended in different forms in HSE06 and r²SCAN, so part of their difference is one of structure. With the passivant: In HSE06 these atoms have left their sites in the clean stack, by up to 3.4 Å: in charge +5, +4, +3 and +2, N133, N134 and O241. The energies and levels of such a charge include that rearrangement. With the passivant: In charge +1 and 0 the atoms ended in different forms in HSE06 and r²SCAN, so part of their difference is one of structure."}, {"member": "3 H", "note": "In HSE06 these two charges are never the lowest together. In HSE06's charge +4 the passivant has left the defect's own atoms, and bonds to O153, O229 and O247. Bare: In r²SCAN charge −1 lies 0.50 eV lower, by its relaxation alone, once the defect has moved to a site nearby, which isn't counted here. Bare: In r²SCAN charge −3 lies 1.26 eV lower, by its relaxation alone, once the defect has moved to a site nearby, which isn't counted here. Bare: In HSE06 these atoms have left their sites in the clean stack, by up to 3.6 Å: in charge +4, +3, +2, +1 and 0, N133, N134 and O241; in charge −1, −2 and −3, O241. The energies and levels of such a charge include that rearrangement. Bare: In charge 0 the atoms ended in different forms in HSE06 and r²SCAN, so part of their difference is one of structure. With the passivant: In HSE06 these atoms have left their sites in the clean stack, by up to 3.4 Å: in charge +6, +5 and +4, N133, N134 and O241. The energies and levels of such a charge include that rearrangement. With the passivant: In charge 0 the atoms ended in different forms in HSE06 and r²SCAN, so part of their difference is one of structure."}]}]}